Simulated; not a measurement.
{"formula": "GeAsP", "space_group": "P1", "property": "Bader charges", "method": {"name": "r²SCAN+rVV10, with Bader's analysis of the density", "program": "our DFT code", "known_error": "In our tests on over 100 crystals, our DFT code's and VASP's mean charges of an element differed by 0.01 e in the median, and by about 0.3 e at most, in perchlorates, where our DFT code's match a calculation with all the electrons."}, "notes": ["Sites are numbered by element in the order of the structure's list, and are given only where an element's atoms differ by 0.05 e or more.", "A Bader charge is not an oxidation state: in a salt it's usually smaller, and in an alloy it also counts how the atoms share the space.", "Our own script averages the atoms' charges, and gives any maximum of the density on a bond between two like atoms of a non-metal or metalloid to those atoms."], "caution": "The crystal's structure or ground state is in some doubt; see the notes after the results.", "values": {"mean_charges_e": {"Ge": 0.35, "As": -0.02, "P": -0.33}, "charges_of_unlike_sites_e": {"P1": -0.26, "P2": -0.39}, "mean_basin_volumes_Å3": {"Ge": 20.6, "As": 24.1, "P": 22.2}}, "structure": {"cell": {"a": 5.039, "b": 5.047, "c": 5.264, "alpha": 89.6, "beta": 89.55, "gamma": 89.56}, "sites": [["Ge", "1a", 0, 0, 0], ["Ge", "1a", 0.1614, 0.3398, 0.3006], ["As", "1a", 0.3354, 0.8219, 0.7036], ["As", "1a", 0.6682, 0.1746, 0.7043], ["P", "1a", 0.4981, 0.4974, 0.9907], ["P", "1a", 0.8096, 0.6591, 0.2355]], "relaxed_in": "r²SCAN+rVV10", "starting_structure": "a calculated one from the Alexandria database"}, "ground_state": {"method": "r²SCAN+rVV10", "program": "our DFT code", "energy_above_hull_meV_per_atom": 97, "magnetic_order": "none"}, "notes_on_the_results": {"notes": ["The remaining notes are on the crystal's structure and ground state.", "In r²SCAN+rVV10, a gap as narrow as this crystal's is often half the real one, or less."]}, "run_times": {"this_property": ["Our DFT code, r²SCAN+rVV10 single point with Bader charges (6 atoms, 288 k-points): 18 s on 16 vCPUs (Intel Xeon)."]}}